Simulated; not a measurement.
{"series": "Films of TiGa3 (space group I4/mmm) with diffuse faces", "what_changes": "the face and the current's direction", "about": "These values are gathered from the members' own records, and the series may have further members that aren't given here. A pair of members is compared in the methods that have both. The methods disagree on it if two put it in opposite orders, each by more than any stated margin, and it's otherwise too close to tell if one is within that margin. Signs are counted likewise. A percentage is null where the mean size is within the margin. Agreement between methods doesn't show that they're right.", "quantities": [{"quantity": "the resistivity at 10 nm and 295 K, in µΩ cm", "methods_and_checks": ["Plane-wave PAW DFT, on perfect crystals, each at its functional's own 0 K lattice. Each film or square line is a flawless single crystal at 295 K, with the bulk's bands, and with walls that are assumed to scatter every electron diffusely. Grain boundaries, liners, surface states and confinement are left out, so the narrowest widths only show that model's limit. It's solved in the relaxation-time approximation, in which each state takes the transport time of the nearest patch of the Fermi surface in the bulk's full Boltzmann solution for scattering by phonons. A mean is over 192 evenly spread orientations, as for long grains in series. This model passed its lab check on elemental metals' films. With diffuse faces the main method differed from 16 measured rises in resistivity of thin single-crystal films, of 6 elemental metals and nearly all from one laboratory, by 39% on average (12 too low), where our limit for passing is 50%, and gave about half of the one magnet's. It differed from 12 less certain values by a factor of 1.5 on average. An earlier study of this model missed a stricter limit on more films. Lines are unchecked. No compound has a firm check. The indices count a conventional cell whose a, b and c are 3.76, 3.76 and 8.73 Å."], "members": [{"member": "(001), with the current along [100]", "r²SCAN": 16.7, "PBEsol": 16.4, "RPBE": 18.7}, {"member": "(001), with the current at right angles to [100]", "r²SCAN": 16.7, "PBEsol": 16.4, "RPBE": 18.7}, {"member": "(100), with the current along [010]", "r²SCAN": 21.6, "PBEsol": 21.4, "RPBE": 23.8}, {"member": "(100), with the current at right angles to [010]", "r²SCAN": 19.3, "PBEsol": 19.1, "RPBE": 22.0}, {"member": "(110), with the current along [1-11]", "r²SCAN": 17.7, "PBEsol": 17.4, "RPBE": 20.2}, {"member": "(110), with the current at right angles to [1-11]", "r²SCAN": 15.9, "PBEsol": 15.6, "RPBE": 18.1}, {"member": "(101), with the current along [010]", "r²SCAN": 21.2, "PBEsol": 20.9, "RPBE": 23.4}, {"member": "(101), with the current at right angles to [010]", "r²SCAN": 20.1, "PBEsol": 19.9, "RPBE": 22.7}, {"member": "(111), with the current along [1-10]", "r²SCAN": 14.9, "PBEsol": 14.5, "RPBE": 16.9}, {"member": "(111), with the current at right angles to [1-10]", "r²SCAN": 19.8, "PBEsol": 19.5, "RPBE": 22.4}], "agreement": {"margin": 0.2, "all methods": {"on_each_member's_sign": {"agree": 10, "disagree": 0}, "on_each_pair's_order": {"agree": 44, "disagree": 0, "too_close_to_tell": 1}}, "PBEsol against r²SCAN": {"on_each_member's_sign": {"agree": 10, "disagree": 0}, "on_each_pair's_order": {"agree": 44, "disagree": 0, "too_close_to_tell": 1}, "mean_difference": -0.28, "mean_absolute_difference_as_percent_of_the_mean_size": 1.5, "mean_absolute_difference_in_changes_between_members_as_percent_of_their_mean_size": 2.4}, "RPBE against r²SCAN": {"on_each_member's_sign": {"agree": 10, "disagree": 0}, "on_each_pair's_order": {"agree": 44, "disagree": 0, "too_close_to_tell": 1}, "mean_difference": 2.3, "mean_absolute_difference_as_percent_of_the_mean_size": 12.5, "mean_absolute_difference_in_changes_between_members_as_percent_of_their_mean_size": 11.5}}}]}